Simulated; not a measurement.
{"formula": "SrMgGe", "space_group": "P4/nmm", "property": "dielectric response", "method": {"name": "r²SCAN perturbation theory, at 0 K", "program": "dft", "known_error": "In our tests against measurements, in r²SCAN, electronic permittivities were typically 5% off (81 crystals)."}, "notes": ["HSE06, or a U, can also open a gap in a crystal that is really a metal, and an insulator's response then doesn't apply to it."], "caution": "Some of these results are doubtful; see the notes after them.", "values": {"static_permittivity": null, "electronic_permittivity": null, "ionic_permittivity": null, "refractive_index": null, "principal_refractive_indices": null, "birefringence": null, "reflectance_below_the_gap": null, "electronic_polarisability_Å3_per_formula_unit": null, "static_permittivity_tensor": null, "electronic_permittivity_tensor": null, "born_charges_e": null, "infrared_active_frequencies_cm-1": null, "permittivity_that_each_adds": null, "other_optical_frequencies_cm-1": null, "highest_polar_longitudinal_frequency_cm-1": null}, "structure": {"origin_choice": 2, "cell": {"a": 4.555, "c": 7.567}, "sites": [["Sr", "2c", 0.25, 0.25, 0.3406], ["Mg", "2a", 0.75, 0.25, 0], ["Ge", "2c", 0.25, 0.25, 0.7806]], "relaxed_in": "r²SCAN", "starting_structure": "a calculated one from the Open Quantum Materials Database"}, "ground_state": {"method": "r²SCAN", "program": "dft", "energy_above_hull_meV_per_atom": 0, "magnetic_order": "none"}, "notes_on_the_results": {"notes": ["No permittivity is given. In r²SCAN the crystal has no gap, so it screens a steady field completely.", "The crystal has no gap in r²SCAN, and a separate run found one of 0.05 eV in HSE06.", "The remaining notes are on the crystal's structure and ground state.", "The ground state's bands, in r²SCAN, touch or overlap only slightly, and that functional can close a real gap."]}}